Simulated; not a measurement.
{"series": "Ti(CH3CH(CH3)O)2*, on the clean faces of conductors", "what_changes": "the face", "about": "These values are gathered from the members' own records, and the series may have further members that aren't given here. A pair of members is compared in the methods that have both. The methods disagree on it if two put it in opposite orders, each by more than any stated margin, and it's otherwise too close to tell if one is within that margin. Signs are counted likewise. A percentage is null where the mean size is within the margin. Agreement between methods doesn't show that they're right.", "quantities": [{"quantity": "the energy of Ti(solid) + 6 CH4(g) + 2 H2O(g) → Ti(CH3CH(CH3)O)2* + 7 H2(g), in eV", "methods_and_checks": ["Plane-wave PAW DFT. rev-vdW-DF2 made the structures and vibrations, from starts that learned potentials proposed, and r²SCAN+rVV10, optB88-vdW and RPBE are single points on those structures. optB88-vdW is close kin to rev-vdW-DF2, so their agreement shows little, and RPBE has no dispersion, so it binds large fragments too weakly. A star marks what is adsorbed. Each fragment is alone in its cell on a clean face, where a film that grows is crowded and rough. Energies are electronic, with no zero-point energy unless they say so. Against 9 binding energies of H, O and small molecules on Ru, Rh and Ir, derived from measurements, the mean absolute error was 0.33 eV (29% of the mean size) in rev-vdW-DF2, 0.49 (43%) in r²SCAN+rVV10, 0.33 (29%) in optB88-vdW and 0.29 (25%) in RPBE. In rev-vdW-DF2, all of them were too strong. RPBE's error is mostly that of NH₃ and two alkanes, which it binds too weakly or not at all. In rev-vdW-DF2, 7 differences between them of over 0.2 eV (0.61 on average) were 25% off, and 100% had the right sign. So rev-vdW-DF2 missed our pass mark (0.2 eV and 25%, with differences under 50% off and 85% right in sign). Trends between faces are barely tested. No measured case had a halogen, a precursor or a large ligand, or was on Mo or a compound. In all 26 whole reactions that were checked against tabulated enthalpies (of metal halides, carbonyls and RuO₄), all four methods put the way from the gaseous precursor to the film too far uphill, by a mean 1.6 to 1.9 eV a molecule (47% to 57% of the mean size). Their spread doesn't show this error, and how it's shared among the steps is unknown."], "members": [{"member": "Al₃Ti(110)", "note": "It has a moment in r²SCAN+rVV10 that differs from rev-vdW-DF2's by over 2 μB, so that energy may include the slab's own magnetism.", "rev-vdW-DF2": 0.53, "r²SCAN+rVV10": 0.68, "optB88-vdW": 0.23, "RPBE": 2.8}, {"member": "C49-TiSi₂(021)", "note": "It moves an atom of the slab by 1.24 Å, so it doesn't simply lie on the face as that was cut.", "rev-vdW-DF2": 0.18, "r²SCAN+rVV10": 0.44, "optB88-vdW": -0.13, "RPBE": 2.75}, {"member": "C54-TiSi₂(111)", "rev-vdW-DF2": 0.75, "r²SCAN+rVV10": 1.08, "optB88-vdW": 0.44, "RPBE": 3.02}, {"member": "C54-TiSi₂(131)", "rev-vdW-DF2": -0.99, "r²SCAN+rVV10": -0.81, "optB88-vdW": -1.3, "RPBE": 1.54}, {"member": "TiN(100)", "rev-vdW-DF2": 0.76, "r²SCAN+rVV10": 0.91, "optB88-vdW": 0.33, "RPBE": 3.57}, {"member": "Ti₅Si₃(0001)", "note": "It has no spin in r²SCAN+rVV10, which would make the slab a stronger magnet. Its energy includes rev-vdW-DF2's change with spin less the clean slab's, of -0.02 eV. It had the program's warning on its electronic state: unconfirmed state.", "rev-vdW-DF2": -0.42, "r²SCAN+rVV10": -0.17, "optB88-vdW": -0.66, "RPBE": 2.15}, {"member": "γ-TiAl(110)", "note": "It has a moment, but r²SCAN+rVV10 would make the whole slab a magnet. So that method ran without spin, and its energy includes rev-vdW-DF2's change with spin, of -0.01 eV. It has a moment in RPBE that differs from rev-vdW-DF2's by over 2 μB, so that energy may include the slab's own magnetism.", "rev-vdW-DF2": 0.4, "r²SCAN+rVV10": 0.63, "optB88-vdW": 0.08, "RPBE": 2.61}], "agreement": {"margin": 0.05, "all methods but RPBE": {"on_each_member's_sign": {"agree": 6, "disagree": 1}, "on_each_pair's_order": {"agree": 19, "disagree": 0, "too_close_to_tell": 2}}, "all methods": {"on_each_member's_sign": {"agree": 4, "disagree": 3}, "on_each_pair's_order": {"agree": 17, "disagree": 2, "too_close_to_tell": 2}}, "r²SCAN+rVV10 against rev-vdW-DF2": {"on_each_member's_sign": {"agree": 7, "disagree": 0}, "on_each_pair's_order": {"agree": 19, "disagree": 0, "too_close_to_tell": 2}, "mean_difference": 0.221, "mean_absolute_difference_as_percent_of_the_mean_size": 38.5, "mean_absolute_difference_in_changes_between_members_as_percent_of_their_mean_size": 10.5}, "optB88-vdW against rev-vdW-DF2": {"on_each_member's_sign": {"agree": 6, "disagree": 1}, "on_each_pair's_order": {"agree": 20, "disagree": 0, "too_close_to_tell": 1}, "mean_difference": -0.317, "mean_absolute_difference_as_percent_of_the_mean_size": 55.1, "mean_absolute_difference_in_changes_between_members_as_percent_of_their_mean_size": 7.7}, "RPBE against rev-vdW-DF2": {"on_each_member's_sign": {"agree": 5, "disagree": 2}, "on_each_pair's_order": {"agree": 18, "disagree": 1, "too_close_to_tell": 2}, "mean_difference": 2.46, "mean_absolute_difference_as_percent_of_the_mean_size": 427.5, "mean_absolute_difference_in_changes_between_members_as_percent_of_their_mean_size": 34.0}}}]}